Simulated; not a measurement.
{"formula": "ScTiSbO6", "space_group": "P-31c", "property": "point defect", "of": {"defect": "Sb on Ti's site"}, "method": {"name": "DD-RSH-CAM supercell at one k-point, with the atoms held where r²SCAN left them after a search in PBEsol, and corrected for its size", "program": "Our DFT code for the hybrid's energies, with VASP 6.6.1 for the search and the defect's orbitals, our DFT code for the band gap and the permittivities, and pydefect 0.10.1 for the correction", "known_error": "This sort of defect wasn't checked systematically, but donors' levels deeper than 0.1 eV were 0.4 eV from measured ones on average, and anion vacancies' 0.2 eV. Those checks against measurement, and any on this hybrid's levels in the notes, took its energies from VASP, and weren't repeated with our DFT code's, which are used here."}, "notes": ["Charges from +1 to −1 were calculated, in a supercell of 72 atoms whose images lie 10.2 Å apart. There, at one mean-value k-point, away from Γ, VASP relaxed ten defect structures with PBEsol, and then, with r²SCAN, the best at each charge that the defect held. A relaxation stops, often at its first step in the second functional, once it is predicted to gain under 4 meV more in the first or 8 meV in the second, and that gain is counted. One that runs out of steps may have up to 50 meV left. The size correction (after Kumagai and Oba) uses a static permittivity of 27 to 28 by axis.", "Only the nearest neighbours are listed, so longer bonds may be left out.", "The remaining notes are on the crystal's structure and ground state.", "In a wide-gap oxide of Ti, V, Nb, Ta, Mo or W, the gap in r²SCAN is typically 0 to 15% below the measured edge of absorption, by our tests."], "values": {"host_band_gap_eV": 5.78, "stable_charges": [1, 0], "further_charges_may_be_stable": true, "transition_levels": [{"charges": "+1/0", "above_valence_band_eV": 4.53, "below_conduction_band_eV": 1.25}]}, "structure": {"cell": {"a": 5.103, "c": 9.12}, "sites": [["Sc", "2b", 0, 0, 0], ["Ti", "2c", "1/3", "2/3", 0.25], ["Sb", "2d", "2/3", "1/3", 0.25], ["O", "12i", 0.0025, 0.3497, 0.1334]], "relaxed_in": "r²SCAN", "starting_structure": "a calculated one from the Alexandria database"}, "ground_state": {"method": "r²SCAN", "program": "our DFT code", "energy_above_hull_meV_per_atom": 58, "magnetic_order": "none"}, "notes_on_the_results": {"notes": ["VASP then ran DD-RSH-CAM on three of the defect's structures and on the perfect cell, with the atoms held. Those are the states that were stable in r²SCAN or might become so, and the hybrid hasn't tested any other charge. The valence-band top is the perfect cell's highest level, moved by r²SCAN's step from its k-point to the true top, and the gap of 5.8 eV is DD-RSH-CAM's by our DFT code. These values leave out spin–orbit coupling, which hardly changes the ground state's gap. DD-RSH-CAM's share of exact exchange falls from 100% at short range to 21% at long range, which is the inverse of the crystal's electronic permittivity, and is half way between at 0.3 Å. Where a band edge is made of d levels whose shell isn't full, DD-RSH-CAM's gap can be far too wide: by 1 to 3 eV in the monoxides from MnO to NiO (Liu et al., 2020, J. Phys.: Condens. Matter 32, 015502). In our tests it is 0.7 eV too wide in TiO₂, whose shell is empty, and in LiCoO₂, whose cobalt has no moment, it is 6.5 eV where HSE06 gives 4.2. Our DFT code then ran each of VASP's DD-RSH-CAM supercells again, with its own PAW files, starting from VASP's spins, and sought no other spin. The hybrid's energies and forces, the potentials for its size corrections and the perfect cell's levels are all our DFT code's. VASP's runs give only the shapes and heights of the defect's orbitals, which decide whether a state counts, and the atoms' shares of the spin.", "As the Fermi level rises through the gap, the defect's charge goes from +1 to 0. (+1/0) lies 4.53 eV above the valence-band top and 1.25 eV below the conduction-band bottom. No negative state was found to be stable in the gap (but no starting structure put a second electron into the first one's distortion).", "Counting from the valence-band top, the study from r²SCAN's energies, in HSE06's gap of 4.4 eV, has (+1/0) at 3.84 eV. That puts (+1/0) 0.60 eV below HSE06's conduction-band bottom. That study's energy at a charge of 0 isn't plain r²SCAN's, whose self-interaction tends to spread a carrier. The trapped electron's energy is taken from its orbital, as calculated in the same structure without that carrier. That study's figures are by VASP.", "At a charge of +1, it has 6 O at 1.98 Å, where Ti had 6 O at 1.97 Å. At a charge of 0, with one unpaired electron and 96% of the atoms' spin on one Ti, it has 6 O at 1.98 Å, where Ti had 6 O at 1.97 Å.", "With self-interaction taken out, the study in r²SCAN traps an electron 0.60 eV from the conduction-band bottom, at a charge of 0. Methods can differ by half an eV or more on such a carrier, even on one structure."]}, "run_times": {"this_property": ["Our DFT code, r²SCAN DFPT permittivity and Born charges with their ground state (18 atoms, 48 k-points, further k-points of its own for the field's response): 17 s on 16 vCPUs (AMD EPYC).", "Our DFT code, RPA@r²SCAN dielectric matrix at one q-point with its ground state (18 atoms, 4 k-points, 858 empty bands, 150 eV screening cutoff): 17 s on 16 vCPUs (Intel Xeon).", "Our DFT code, DD-RSH-CAM single point (18 atoms, 32 k-points): 35 s on 16 vCPUs (Intel Xeon).", "Our DFT code, DD-RSH-CAM's screened stand-in single point with band energies (18 atoms, 32 k-points, bands at 1 k-point): 42 s on 16 vCPUs (Intel Xeon).", "Our DFT code, r²SCAN single point (18 atoms, 48 k-points): 11 s on 4 vCPUs (Intel Xeon).", "Our DFT code, HSE06 single point with band energies (18 atoms, 32 k-points, bands at 1 k-point): 31 s on 16 vCPUs (Intel Xeon).", "Our DFT code, r²SCAN single point with band energies (18 atoms, 144 k-points, bands at 4 k-points): 23 s on 4 vCPUs (Intel Xeon).", "Our DFT code, r²SCAN DFPT Γ-point phonons, permittivity and Born charges with their ground state (18 atoms, 48 k-points, further k-points of its own for the field's response): 26 s on 16 vCPUs (AMD EPYC).", "pydefect, finite-size charge corrections, 21 runs: 2 to 5 s each on 4 vCPUs (AMD EPYC), summing to 52 s.", "Our DFT code, DD-RSH-CAM single point of a supercell, 4 runs (72 atoms, 1 k-point): from 2.0 min to 22 min (spin-polarised) on 4 vCPUs (Intel Xeon), summing to 38 min.", "Its runs, timed or not, include those on the perfect crystal, and the semilocal search for the defect's structures."]}}